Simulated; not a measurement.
{"formula": "Sr4Sb2O", "space_group": "P2_1/m", "property": "relaxed structure and formation energy", "method": {"name": "r²SCAN+rVV10", "program": "dft"}, "notes": ["A learned potential took the relaxation's first steps, and DFT finished it. No distortion of lower symmetry was looked for, except any that an order of spins or orbitals brings, so the crystal may be unstable against one.", "The values with spin–orbit coupling rest on a further run, with no atom moved. All the others leave it out.", "The hull is built from a list of measured and predicted phases of these elements, in the same method. Most of those were relaxed by a learned potential and then loosely by DFT, which in a few left the potential's cell as it was.", "A label such as Sr1 counts that element's sites, in the structure's order.", "The formation energy is relative to fcc Sr (ferromagnetic in r²SCAN+rVV10, unlike the real metal; the moments lower that metal by about 8 meV per Sr atom), rhombohedral Sb and O₂ molecules.", "Without spin–orbit coupling, a narrow gap in r²SCAN+rVV10 of a compound of Sb, Te, Hg or Tl can be too wide as well as too narrow."], "structure": {"cell": {"a": 6.962, "b": 7.236, "c": 9.708, "beta": 110.56}, "sites": [["Sr", "2e", 0.0701, 0.25, 0.3486], ["Sr", "2e", 0.1232, 0.25, 0.9486], ["Sr", "4f", 0.5049, 0.0077, 0.2658], ["Sb", "2e", 0.6951, 0.25, 0.0362], ["Sb", "2e", 0.7979, 0.25, 0.5806], ["O", "2e", 0.28, 0.25, 0.2082]], "relaxed_in": "r²SCAN+rVV10", "before_relaxation": {"source": "a calculated one from the Alexandria database", "space_group": "P2_1/m", "cell": {"a": 7.08, "b": 7.344, "c": 9.733, "beta": 110.24}, "sites": [["Sr", "2e", 0.0651, 0.25, 0.3472], ["Sr", "2e", 0.1194, 0.25, 0.947], ["Sr", "4f", 0.4999, 0.0091, 0.2652], ["Sb", "2e", 0.6933, 0.25, 0.0358], ["Sb", "2e", 0.7947, 0.25, 0.5792], ["O", "2e", 0.2759, 0.25, 0.2068]]}}, "values": {"formation_energy_eV_per_atom": -1.74, "energy_above_hull_meV_per_atom": 105, "cohesive_energy_eV_per_atom": 4.06, "band_gap_eV": 0.94, "gap_is_direct": true, "least_direct_gap_eV": 0.94, "density_g_per_cm3": 4.42, "volume_Å3_per_atom": 32.71, "magnetic_order": "none", "formation_energy_with_spin_orbit_eV_per_atom": -1.741, "band_gap_with_spin_orbit_eV": 0.85, "least_direct_gap_with_spin_orbit_eV": 0.85, "dimensions_of_bonding": 3, "is_polar": false, "nearest_neighbours_Å": {"Sr–O": 2.29, "Sr–Sb": 3.23}, "neighbours": {"Sr1": "1 O at 2.32 Å and 4 Sb (1 at 3.23, 1 at 3.42 and 2 at 3.74 Å)", "Sr2": "1 O at 2.37 Å, 5 Sb at 3.37 to 3.82 Å and 2 Sr at 3.72 Å", "Sr3": "1 O at 2.29 Å, 4 Sb at 3.34 to 3.51 Å and 1 Sr at 3.51 Å", "Sb1": "9 Sr at 3.23 to 3.82 Å", "Sb2": "8 Sr at 3.42 to 3.74 Å", "O": "4 Sr (2 at 2.29, 1 at 2.32 and 1 at 2.37 Å) [OSr₄ tetrahedron, angles 100 to 118°]"}, "lowest_mixture_of_other_formulas": [{"formula": "Sr3Sb2", "space_group": "Pnma", "share_of_atoms": 0.714, "formation_energy_eV_per_atom": -1.257, "structure_is_by_analogy": true}, {"formula": "SrO", "space_group": "Fm-3m", "share_of_atoms": 0.286, "formation_energy_eV_per_atom": -3.043, "structure_is_from": "the Materials Project"}], "energy_above_that_mixture_meV_per_atom": 27}, "notes_on_the_results": {"notes": ["The crystal lies 105 meV per atom above another structure of this formula, one from the Materials Project in space group I4/mmm. That structure has a formation energy of −1.845 eV per atom and 30.2 Å³ per atom, and is listed with 7 atoms in its primitive cell. On its own mesh of k-points, that structure's gap is 1.4 eV in r²SCAN+rVV10.", "No moments survive from a start with parallel spins.", "The band gap is direct, at Γ."], "on_the_method": {"known_error": "On compounds with a large volume per atom in our tests, it missed measured formation enthalpies by 0.06 eV per atom and volumes by 1.7% on average. Its competing phases and elements may have used any of our builds. Put on one zero, their energies agreed within 0.13 meV per atom in nine of ten, but about one magnetic run in fifty ended in another state."}}, "run_times": {"relaxation_and_ground_state": ["The learned potential PET-MAD, first guess at the structure, which DFT may not use (14 atoms): 10 s on 4 vCPUs (AMD EPYC).", "r²SCAN+rVV10 single point, 2 runs (14 atoms, 24 k-points): 23 s and 26 s (spin-polarised) on 4 vCPUs (Intel Xeon).", "r²SCAN+rVV10 single point (14 atoms, 90 k-points): 17 s on 16 vCPUs (Intel Xeon).", "r²SCAN+rVV10 relaxation (14 atoms, 48 k-points, 5 steps): 29 s on 16 vCPUs (Intel Xeon).", "r²SCAN+rVV10 single point with band energies, 2 runs (14 atoms, 60 k-points): 10 s (bands at 5 k-points) and 21 s (bands at 113 k-points) on 16 vCPUs (Intel Xeon).", "r²SCAN+rVV10+SOC single point with band energies (14 atoms, 24 k-points, bands at 13 k-points): 39 s on 16 vCPUs (Intel Xeon).", "Together these used 35 vCPU-minutes."]}}